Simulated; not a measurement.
{"formula": "Sr4Al6CrO16", "space_group": "I-4m2", "property": "electric field gradients and quadrupole couplings", "method": {"name": "r²SCAN", "program": "dft", "known_error": "In our tests on 74 crystals, 83 quadrupole couplings of various elements lay typically 10% from the measured ones, and within 25% four times in five, though small ones can be far off."}, "notes": ["The gradients are for atoms at rest. Vzz is the tensor's principal value of largest size. A coupling is the size of eQVzz/h, for the isotope's tabulated quadrupole moment Q (Stone, IAEA, INDC(NDS)-0833, 2021). A site's number counts its element's sites in the structure's order.", "The remaining notes are on the crystal's structure and ground state.", "In a chromate or an alkali metal's vanadate, the gap in r²SCAN can be too wide, as four were by 15 to 23% in our tests."], "caution": "Some of these results are doubtful; see the notes after them.", "values": {"sites": {"Sr": {"Vzz_1e21_V_per_m2": 11.3, "asymmetry": 0.07, "isotope": "87Sr", "quadrupole_coupling_size_MHz": 83.5, "highest_NQR_line_MHz": 13.9}, "Al1": {"Vzz_1e21_V_per_m2": 0.65, "asymmetry": 0.0, "Vzz_axis": "along c", "isotope": "27Al", "quadrupole_coupling_size_MHz": 2.29, "highest_NQR_line_MHz": 0.687}, "Al2": {"Vzz_1e21_V_per_m2": 2.3, "asymmetry": 0.0, "Vzz_axis": "along c", "isotope": "27Al", "quadrupole_coupling_size_MHz": 8.17, "highest_NQR_line_MHz": 2.45}, "Al3": {"Vzz_1e21_V_per_m2": 1.87, "asymmetry": 0.08, "Vzz_axis": "at right angles to c", "isotope": "27Al", "quadrupole_coupling_size_MHz": 6.64, "highest_NQR_line_MHz": 1.99}, "Cr": {"Vzz_1e21_V_per_m2": -1.23, "asymmetry": 0.0, "isotope": "53Cr", "quadrupole_coupling_size_MHz": 4.45, "highest_NQR_line_MHz": 2.23}, "O1": {"Vzz_1e21_V_per_m2": -2.05, "asymmetry": 0.92, "isotope": "17O", "quadrupole_coupling_size_MHz": 1.27, "highest_NQR_line_MHz": 0.34}, "O2": {"Vzz_1e21_V_per_m2": 2.59, "asymmetry": 0.16, "isotope": "17O", "quadrupole_coupling_size_MHz": 1.6, "highest_NQR_line_MHz": 0.479}, "O3": {"Vzz_1e21_V_per_m2": -2.26, "asymmetry": 0.57, "isotope": "17O", "quadrupole_coupling_size_MHz": 1.4, "highest_NQR_line_MHz": 0.397}, "O4": {"Vzz_1e21_V_per_m2": 3.21, "asymmetry": 0.37, "isotope": "17O", "quadrupole_coupling_size_MHz": 1.98, "highest_NQR_line_MHz": 0.58}}}, "structure": {"cell": {"a": 9.402, "c": 9.552}, "sites": [["Sr", "8g", 0.2435, 0.2435, 0], ["Al", "2a", 0, 0, 0], ["Al", "2b", 0, 0, 0.5], ["Al", "8i", 0.2485, 0, 0.2532], ["Cr", "2c", 0, 0.5, 0.25], ["O", "8h", 0.3388, 0.8388, 0.25], ["O", "8i", 0.1553, 0, 0.0966], ["O", "8i", 0.1635, 0, 0.4145], ["O", "8i", 0.3572, 0, 0.8507]], "relaxed_in": "r²SCAN", "starting_structure": "a calculated one from the Materials Project"}, "ground_state": {"method": "r²SCAN", "program": "dft", "energy_above_hull_meV_per_atom": 8, "magnetic_order": "none"}, "notes_on_the_results": {"notes": ["By Löwdin's projections, Al1's p orbital along the axis of Vzz holds 0.38 electrons, and the two across it 0.42 each on average; Al2's p orbital along the axis of Vzz holds 0.36 electrons, and the two across it 0.42 each on average; Al3's p orbital along the axis of Vzz holds 0.37 electrons, and the two across it 0.42 each on average. These counts move charge from anions to cations, so they compare only between sites with like neighbours, and to about 0.03 electron. In our tests an imbalance of under 0.2 electron followed the gradient poorly.", "Where the asymmetry is near 1, Vzz's sign and axis say little.", "The remaining notes are on the crystal's structure and ground state.", "The crystal lies 8 meV per atom above another structure of this formula, in space group Pna2_1."]}, "run_times": {"this_property": ["r²SCAN single point with electric field gradients (27 atoms, 5×5×5 k-mesh): 29 s on 4 vCPUs (AMD EPYC).", "r²SCAN single point (27 atoms, 5×5×5 k-mesh): 41 s on 4 vCPUs (AMD EPYC).", "Together these used 4.7 vCPU-minutes."]}}